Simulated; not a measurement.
{"formula": "CsNpO4", "space_group": "P4/mmm", "property": "electric field gradients and quadrupole couplings", "method": {"name": "r²SCAN", "program": "dft", "known_error": "In our tests on 74 crystals, 83 quadrupole couplings of various elements lay typically 10% from the measured ones, and within 25% four times in five, though small ones can be far off."}, "notes": ["The gradients are for atoms at rest. Vzz is the tensor's principal value of largest size. A coupling is the size of eQVzz/h, for the isotope's tabulated quadrupole moment Q (Stone, IAEA, INDC(NDS)-0833, 2021). A site's number counts its element's sites in the structure's order. The gradients are calculated with harder PAW data than usual, which can change the gradients at elements other than Np by about a tenth.", "Spin–orbit coupling is left out, which can move the gradients at and beside Np. In our tests it moved some heavy elements' by next to nothing, and Bi's in Bi₂Se₃ by over half.", "The remaining notes are on the crystal's structure and ground state.", "Where empty 5f levels set the gap, that in r²SCAN can be far narrower than a hybrid functional's, and we haven't tested it against measurement.", "With spin–orbit coupling a gap in r²SCAN is usually too narrow, so it needn't be nearer the real one than the gap without."], "structure": {"cell": {"a": 4.209, "c": 6.45}, "sites": [["Cs", "1a", 0, 0, 0], ["Np", "1d", 0.5, 0.5, 0.5], ["O", "2e", 0, 0.5, 0.5], ["O", "2h", 0.5, 0.5, 0.217]], "relaxed_in": "r²SCAN", "starting_structure": "a calculated one from the Alexandria database"}, "values": {"sites": {"Cs": {"Vzz_1e21_V_per_m2": 0.4, "asymmetry": 0.0, "isotope": "133Cs", "quadrupole_coupling_size_MHz": 0.033, "highest_NQR_line_MHz": 0.007}, "Np": {"Vzz_1e21_V_per_m2": 109, "asymmetry": 0.0, "Vzz_axis": "along c (towards a neighbouring O)"}, "O1": {"Vzz_1e21_V_per_m2": 4.31, "asymmetry": 0.64, "isotope": "17O", "quadrupole_coupling_size_MHz": 2.67, "highest_NQR_line_MHz": 0.749}, "O2": {"Vzz_1e21_V_per_m2": 3.07, "asymmetry": 0.0, "isotope": "17O", "quadrupole_coupling_size_MHz": 1.9, "highest_NQR_line_MHz": 0.57}}}, "ground_state": {"method": "r²SCAN", "program": "dft", "energy_above_hull_meV_per_atom": 26, "magnetic_order": "none"}, "notes_on_the_results": {"notes": ["The remaining notes are on the crystal's structure and ground state.", "The crystal lies 26 meV per atom above another structure of this formula, one built by analogy with a form of BaNpO₄, in space group P2_1/c."]}, "run_times": {"this_property": ["r²SCAN single point with electric field gradients (6 atoms, 384 k-points, 800 eV cutoff): 64 s on 4 vCPUs (Intel Xeon)."]}}